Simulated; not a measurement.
{"material": "amorphous Hf₀.₉Ca₀.₁O₁.₉ on InAlAs₂", "family": "amorphous insulators on silicon, germanium and other cubic channels", "design": {"channel": "InAlAs2", "host": "Hf", "guest": "Ca", "share": 0.1, "nitrogen": 0}, "what": "one periodic stack of amorphous Hf₀.₉Ca₀.₁O₁.₉ and InAlAs₂(001), with two interfaces", "formula": "Al24Ca5Hf43In24As40O103", "method": "A stack is periodic, with two abrupt interfaces on InAlAs₂(001), and has no native oxide, interlayer, hydrogen or fixed charge. Both of the channel's faces end in Al and In. The insulator has just enough extra anions to take the electrons of the faces' cut bonds. The channel is an unstrained, ordered cell of eight atoms, and not a random alloy. The insulator was melted and quenched between the faces by the learned potential PET-MAD, with every mass set to 25 u, under restraints that keep the channel whole, its back bonds free of anions, the anions apart and the film unpolarised. Then r²SCAN relaxed it for up to about eight steps at one k-point, with the channel's inner planes held, and lined up the two sides by the potentials at their atoms. The insulator's edges are medians over 6 cells of the glass alone, which PET-MAD quenched and r²SCAN relaxed. They are from PBE0 with 1/ε∞ of exact exchange, in one snapshot of PET-MAD's zero-point and 300 K vibrations. The channel's edges are HSE06's at r²SCAN's lattice, with the valence edge raised as spin–orbit coupling raises r²SCAN's. The code is our DFT code, but for the channel's lattice and spin–orbit shift and the glass's ε∞, which are VASP's.", "check_against_measurements": {"summary": "This method failed its check, against internal photoemission from one group on 12 channels and photoemission from seven groups on silicon. Between channels, a change in the insulator's conduction edge over the channel's valence edge was 0.68 eV off (root mean square), where 0.5 was allowed and predicting no change gives 0.70. A change of insulator was 0.69 eV off for electrons, against 0.64, and 0.87 for holes, against 0.92. Without silica, both were about twice as far off as predicting no change. Against internal photoemission, the conduction edges of insulators other than silica lay 0.5 eV too low on silicon, on average, and 0.5 eV too high on germanium. Barriers for holes were 0.7 eV too high on average, and Al₂O₃'s and HfO₂'s on silicon 0.9 to 2.3 eV too high. Nine of the alloy channels weren't compared, SiGe among them. The channel's gap, which the barrier for electrons subtracts, is unchecked, as are the density, the permittivity and the bonds.", "properties": {}}, "caveats": ["The potential feels no long-range field, and it sets where the ions near the interface end up, and so the interface's dipole. Melting eight pairs again in r²SCAN moved their mean barriers by up to 0.7 eV, and the standard errors leave that out.", "A stack has a gap if r²SCAN gives it over 0.3 eV at its one k-point. The others are averaged in, and the mean is unsound if they are the majority.", "By our own rule, a cell is partly crystallised if its cations' strongest Bragg peak is over half a perfect crystal's. Glassy ones have 0.15 to 0.4 of it, and some lie between.", "The hybrid's gaps of these glasses can miss those of real films by about 2 eV either way. Silica's is 9.9 eV against a measured 8.9 (Afanas'ev and Stesmans, 2000)."], "this_stack": {"electron_barrier_ev": 1.766, "hole_barrier_ev": 3.108, "r2scan_gap_at_one_k_point_ev": 1.655}, "mean_of_all_stacks": {"electron_barrier_ev": 2.004, "hole_barrier_ev": 2.871, "percent_with_a_gap": 100.0}, "partly_crystallised": false, "strongest_bragg_peak_of_the_cations": 0.237, "mean_atom_of_the_channel_faces": {"bonds_to_insulator_anions": 2.25, "bonds_to_insulator_cations": 0.062, "bonds_along_the_face": 0.0, "share_with_under_four_bonds": 0.062}, "largest_force_left_ev_angstrom": 0.11, "quench_ps": 13.8, "structure_from_learned_potential": {"lattice_angstrom": [[11.771, 0.0, 0.0], [0.0, 11.771, 0.0], [0.0, 0.0, 31.216]], "sites_fractional": [["Al", 0.9701, 0.0364, 0.4781], ["In", 0.2806, 0.2637, 0.4551], ["Al", 0.0321, 0.5152, 0.4718], ["In", 0.2222, 0.7265, 0.4789], ["Al", 0.4397, 0.0702, 0.4897], ["In", 0.6937, 0.2249, 0.4701], ["Al", 0.4791, 0.4893, 0.4699], ["In", 0.7778, 0.7781, 0.4707], ["As", 0.1114, 0.3711, 0.4228], ["As", 0.3998, 0.1156, 0.4146], ["As", 0.1064, 0.8869, 0.4343], ["As", 0.3749, 0.6315, 0.426], ["As", 0.6101, 0.3836, 0.4221], ["As", 0.8655, 0.135, 0.4222], ["As", 0.6083, 0.8778, 0.4314], ["As", 0.9038, 0.6338, 0.4261], ["Al", 0.9934, 0.2477, 0.3763], ["In", 0.2431, 0.9902, 0.3783], ["Al", 0.0075, 0.7604, 0.3784], ["In", 0.2497, 0.5031, 0.3766], ["Al", 0.5065, 0.2548, 0.3739], ["In", 0.7406, 0.9891, 0.3783], ["Al", 0.5041, 0.7528, 0.3803], ["In", 0.7594, 0.5079, 0.3788], ["As", 0.1142, 0.125, 0.3299], ["As", 0.3858, 0.375, 0.3299], ["As", 0.1142, 0.625, 0.3299], ["As", 0.3858, 0.875, 0.3299], ["As", 0.6142, 0.125, 0.3299], ["As", 0.8858, 0.375, 0.3299], ["As", 0.6142, 0.625, 0.3299], ["As", 0.8858, 0.875, 0.3299], ["Al", 0.0, 0.0, 0.2828], ["In", 0.25, 0.25, 0.2828], ["Al", 0.0, 0.5, 0.2828], ["In", 0.25, 0.75, 0.2828], ["Al", 0.5, 0.0, 0.2828], ["In", 0.75, 0.25, 0.2828], ["Al", 0.5, 0.5, 0.2828], ["In", 0.75, 0.75, 0.2828], ["As", 0.1142, 0.375, 0.2357], ["As", 0.3858, 0.125, 0.2357], ["As", 0.1142, 0.875, 0.2357], ["As", 0.3858, 0.625, 0.2357], ["As", 0.6142, 0.375, 0.2357], ["As", 0.8858, 0.125, 0.2357], ["As", 0.6142, 0.875, 0.2357], ["As", 0.8858, 0.625, 0.2357], ["Al", 0.0, 0.25, 0.1885], ["In", 0.25, 0.0, 0.1885], ["Al", 0.0, 0.75, 0.1885], ["In", 0.25, 0.5, 0.1885], ["Al", 0.5, 0.25, 0.1885], ["In", 0.75, 0.0, 0.1885], ["Al", 0.5, 0.75, 0.1885], ["In", 0.75, 0.5, 0.1885], ["As", 0.1142, 0.125, 0.1414], ["As", 0.3858, 0.375, 0.1414], ["As", 0.1142, 0.625, 0.1414], ["As", 0.3858, 0.875, 0.1414], ["As", 0.6142, 0.125, 0.1414], ["As", 0.8858, 0.375, 0.1414], ["As", 0.6142, 0.625, 0.1414], ["As", 0.8858, 0.875, 0.1414], ["Al", 0.0035, 0.9962, 0.0946], ["In", 0.2611, 0.2397, 0.092], ["Al", 0.9952, 0.5064, 0.0932], ["In", 0.2472, 0.7525, 0.0944], ["Al", 0.4997, 0.0019, 0.0941], ["In", 0.7483, 0.2536, 0.0908], ["Al", 0.5007, 0.5014, 0.0953], ["In", 0.758, 0.743, 0.0919], ["As", 0.1274, 0.3832, 0.0469], ["As", 0.3963, 0.1194, 0.0417], ["As", 0.112, 0.872, 0.0463], ["As", 0.3992, 0.6388, 0.0482], ["As", 0.6061, 0.3862, 0.045], ["As", 0.9, 0.1245, 0.0468], ["As", 0.6274, 0.8883, 0.049], ["As", 0.8975, 0.6305, 0.0422], ["Al", 0.9907, 0.2814, 0.0035], ["In", 0.2503, 0.9866, 0.996], ["Al", 0.9964, 0.8001, 0.9818], ["In", 0.2738, 0.5032, 0.0046], ["Al", 0.5314, 0.2402, 0.9933], ["In", 0.7521, 0.0197, 0.9962], ["Al", 0.4945, 0.7873, 0.003], ["In", 0.7554, 0.5025, 0.9971], ["O", 0.4266, 0.2637, 0.9548], ["O", 0.3144, 0.511, 0.943], ["O", 0.7755, 0.5494, 0.8598], ["Hf", 0.1731, 0.9744, 0.7891], ["Hf", 0.2655, 0.3066, 0.8236], ["O", 0.1237, 0.3469, 0.5453], ["Ca", 0.6212, 0.6846, 0.8499], ["Ca", 0.0708, 0.5267, 0.6654], ["O", 0.1991, 0.2815, 0.8834], ["Ca", 0.9727, 0.9064, 0.7263], ["O", 0.8158, 0.9937, 0.5939], ["Hf", 0.4475, 0.2796, 0.5428], ["O", 0.1421, 0.4007, 0.7937], ["O", 0.808, 0.236, 0.7684], ["Ca", 0.8789, 0.5659, 0.5684], ["Hf", 0.5315, 0.5415, 0.5657], ["O", 0.7872, 0.2448, 0.5261], ["O", 0.0084, 0.5651, 0.7793], ["Hf", 0.5286, 0.7477, 0.6415], ["O", 0.7813, 0.7985, 0.8794], ["O", 0.0212, 0.1384, 0.5148], ["O", 0.389, 0.8719, 0.9787], ["O", 0.9862, 0.7108, 0.8578], ["Hf", 0.5115, 0.9474, 0.8094], ["O", 0.8317, 0.4714, 0.7521], ["O", 0.8212, 0.7342, 0.5349], ["O", 0.6926, 0.7097, 0.6265], ["O", 0.0078, 0.1524, 0.8689], ["Hf", 0.2921, 0.2855, 0.6429], ["Hf", 0.3215, 0.1657, 0.7386], ["Hf", 0.9132, 0.5887, 0.8963], ["O", 0.6639, 0.1804, 0.9783], ["O", 0.8702, 0.5666, 0.6429], ["O", 0.5647, 0.7562, 0.9534], ["Hf", 0.5846, 0.7193, 0.7447], ["Hf", 0.0244, 0.3256, 0.885], ["O", 0.5482, 0.1641, 0.5076], ["O", 0.8714, 0.9367, 0.4967], ["O", 0.0534, 0.4948, 0.8729], ["O", 0.434, 0.3576, 0.671], ["O", 0.5979, 0.8342, 0.6897], ["O", 0.2356, 0.1429, 0.7966], ["Hf", 0.1308, 0.7898, 0.5948], ["O", 0.4321, 0.0429, 0.9104], ["Hf", 0.7083, 0.5363, 0.6559], ["Hf", 0.7039, 0.3584, 0.7535], ["O", 0.1824, 0.139, 0.6418], ["O", 0.2001, 0.0977, 0.9416], ["O", 0.8883, 0.361, 0.5838], ["O", 0.6796, 0.3875, 0.6854], ["O", 0.9549, 0.7086, 0.7052], ["O", 0.1536, 0.8477, 0.8318], ["O", 0.2529, 0.5821, 0.6975], ["Hf", 0.5841, 0.2463, 0.6665], ["O", 0.6937, 0.4901, 0.5922], ["O", 0.4022, 0.1156, 0.6789], ["O", 0.744, 0.2218, 0.6334], ["O", 0.5858, 0.3838, 0.5374], ["Hf", 0.7963, 0.2634, 0.9457], ["Hf", 0.7338, 0.7909, 0.9403], ["O", 0.8127, 0.0227, 0.8405], ["Ca", 0.1847, 0.1187, 0.5596], ["Hf", 0.1187, 0.8004, 0.8966], ["Hf", 0.6841, 0.415, 0.8779], ["O", 0.7044, 0.678, 0.7856], ["O", 0.25, 0.9484, 0.5933], ["O", 0.3255, 0.1584, 0.5095], ["Hf", 0.0256, 0.0638, 0.9248], ["O", 0.6803, 0.3974, 0.9426], ["Hf", 0.5228, 0.9795, 0.7082], ["O", 0.0065, 0.9322, 0.8829], ["O", 0.5883, 0.0936, 0.8331], ["O", 0.7131, 0.2305, 0.8866], ["O", 0.1444, 0.5711, 0.5031], ["O", 0.8778, 0.3969, 0.9082], ["Hf", 0.2798, 0.9874, 0.6575], ["Hf", 0.4188, 0.5224, 0.6943], ["O", 0.2554, 0.7574, 0.5472], ["O", 0.2198, 0.658, 0.8698], ["O", 0.7349, 0.6546, 0.7053], ["O", 0.3408, 0.9344, 0.8111], ["O", 0.5238, 0.5653, 0.6428], ["O", 0.1968, 0.8196, 0.6574], ["Hf", 0.9589, 0.3026, 0.5319], ["O", 0.3608, 0.9071, 0.7097], ["Hf", 0.2639, 0.7495, 0.7165], ["Hf", 0.8612, 0.6481, 0.7563], ["O", 0.7921, 0.6266, 0.9435], ["O", 0.4311, 0.9424, 0.5168], ["Hf", 0.9029, 0.8641, 0.8384], ["O", 0.2535, 0.6715, 0.7824], ["Hf", 0.3388, 0.1809, 0.9131], ["O", 0.636, 0.0782, 0.6772], ["O", 0.9318, 0.4534, 0.5053], ["O", 0.057, 0.8947, 0.5529], ["Hf", 0.146, 0.5638, 0.82], ["Hf", 0.8905, 0.8784, 0.5573], ["Hf", 0.3774, 0.5509, 0.8889], ["O", 0.0014, 0.0007, 0.7942], ["O", 0.6675, 0.9574, 0.9376], ["O", 0.44, 0.8992, 0.6285], ["O", 0.578, 0.2517, 0.7369], ["O", 0.9472, 0.0992, 0.6787], ["O", 0.3807, 0.3011, 0.774], ["O", 0.0858, 0.9065, 0.9539], ["O", 0.5406, 0.5041, 0.8786], ["O", 0.1875, 0.06, 0.7198], ["O", 0.4103, 0.2433, 0.8549], ["Hf", 0.8009, 0.0604, 0.6506], ["Hf", 0.9828, 0.3856, 0.7659], ["O", 0.3338, 0.227, 0.5863], ["O", 0.8476, 0.0896, 0.9331], ["Hf", 0.2026, 0.486, 0.5646], ["O", 0.1523, 0.8534, 0.7451], ["O", 0.8609, 0.3509, 0.9972], ["O", 0.892, 0.8038, 0.7802], ["O", 0.435, 0.7112, 0.8779], ["O", 0.6061, 0.9098, 0.7597], ["O", 0.0172, 0.3636, 0.7027], ["Hf", 0.6939, 0.0568, 0.8846], ["O", 0.9554, 0.7796, 0.6104], ["O", 0.1977, 0.4148, 0.6253], ["O", 0.632, 0.3562, 0.8136], ["O", 0.8557, 0.8546, 0.9772], ["O", 0.8251, 0.9056, 0.6795], ["Hf", 0.4461, 0.8746, 0.9159], ["O", 0.5346, 0.5459, 0.7382], ["O", 0.232, 0.2805, 0.7053], ["O", 0.4814, 0.7165, 0.5786], ["O", 0.4776, 0.7612, 0.7959], ["O", 0.9422, 0.3205, 0.8272], ["O", 0.2849, 0.8559, 0.8977], ["O", 0.1137, 0.6135, 0.5943], ["O", 0.4313, 0.7029, 0.6963], ["O", 0.3018, 0.4737, 0.8396], ["O", 0.0264, 0.207, 0.7612], ["Hf", 0.8437, 0.7486, 0.6584], ["Hf", 0.9192, 0.1511, 0.8095], ["Hf", 0.3177, 0.7699, 0.8311], ["O", 0.5702, 0.8928, 0.8663], ["Hf", 0.0732, 0.1979, 0.6988], ["O", 0.5366, 0.5858, 0.5064], ["O", 0.4638, 0.0795, 0.7636], ["O", 0.5524, 0.2636, 0.6024], ["O", 0.3915, 0.3764, 0.489], ["Hf", 0.5203, 0.228, 0.8026], ["O", 0.0053, 0.2411, 0.9481], ["Hf", 0.7156, 0.3157, 0.5785], ["O", 0.3769, 0.4675, 0.568], ["O", 0.0238, 0.6972, 0.9399], ["Hf", 0.3849, 0.8583, 0.5661]]}, "structure_after_r2scan": {"lattice_angstrom": [[11.771, 0.0, 0.0], [0.0, 11.771, 0.0], [0.0, 0.0, 31.216]], "sites_fractional": [["Al", 0.9635, 0.0275, 0.4781], ["In", 0.275, 0.2604, 0.4555], ["Al", 0.0266, 0.5071, 0.472], ["In", 0.2162, 0.718, 0.4797], ["Al", 0.4312, 0.065, 0.4912], ["In", 0.6842, 0.2188, 0.4708], ["Al", 0.4724, 0.4852, 0.4699], ["In", 0.7715, 0.7699, 0.4701], ["As", 0.1075, 0.3664, 0.4224], ["As", 0.3973, 0.1139, 0.4154], ["As", 0.1043, 0.8827, 0.4351], ["As", 0.3712, 0.6302, 0.4264], ["As", 0.6074, 0.3812, 0.423], ["As", 0.8604, 0.1341, 0.4235], ["As", 0.6037, 0.8746, 0.4325], ["As", 0.902, 0.6304, 0.4262], ["Al", 0.9892, 0.2439, 0.3762], ["In", 0.2414, 0.9889, 0.3787], ["Al", 0.0055, 0.758, 0.3784], ["In", 0.2474, 0.5002, 0.3768], ["Al", 0.5045, 0.2531, 0.3743], ["In", 0.738, 0.9864, 0.3791], ["Al", 0.5023, 0.7517, 0.3802], ["In", 0.757, 0.5048, 0.3791], ["As", 0.1142, 0.125, 0.3299], ["As", 0.3858, 0.375, 0.3299], ["As", 0.1142, 0.625, 0.3299], ["As", 0.3858, 0.875, 0.3299], ["As", 0.6142, 0.125, 0.3299], ["As", 0.8858, 0.375, 0.3299], ["As", 0.6142, 0.625, 0.3299], ["As", 0.8858, 0.875, 0.3299], ["Al", 0.0, 0.0, 0.2828], ["In", 0.25, 0.25, 0.2828], ["Al", 0.0, 0.5, 0.2828], ["In", 0.25, 0.75, 0.2828], ["Al", 0.5, 0.0, 0.2828], ["In", 0.75, 0.25, 0.2828], ["Al", 0.5, 0.5, 0.2828], ["In", 0.75, 0.75, 0.2828], ["As", 0.1142, 0.375, 0.2357], ["As", 0.3858, 0.125, 0.2357], ["As", 0.1142, 0.875, 0.2357], ["As", 0.3858, 0.625, 0.2357], ["As", 0.6142, 0.375, 0.2357], ["As", 0.8858, 0.125, 0.2357], ["As", 0.6142, 0.875, 0.2357], ["As", 0.8858, 0.625, 0.2357], ["Al", 0.0, 0.25, 0.1885], ["In", 0.25, 0.0, 0.1885], ["Al", 0.0, 0.75, 0.1885], ["In", 0.25, 0.5, 0.1885], ["Al", 0.5, 0.25, 0.1885], ["In", 0.75, 0.0, 0.1885], ["Al", 0.5, 0.75, 0.1885], ["In", 0.75, 0.5, 0.1885], ["As", 0.1142, 0.125, 0.1414], ["As", 0.3858, 0.375, 0.1414], ["As", 0.1142, 0.625, 0.1414], ["As", 0.3858, 0.875, 0.1414], ["As", 0.6142, 0.125, 0.1414], ["As", 0.8858, 0.375, 0.1414], ["As", 0.6142, 0.625, 0.1414], ["As", 0.8858, 0.875, 0.1414], ["Al", 0.0039, 0.9949, 0.0945], ["In", 0.2591, 0.241, 0.093], ["Al", 0.996, 0.5057, 0.093], ["In", 0.2463, 0.7532, 0.0947], ["Al", 0.4988, 0.0011, 0.0945], ["In", 0.7473, 0.2531, 0.0912], ["Al", 0.5, 0.5008, 0.0953], ["In", 0.7575, 0.7433, 0.0923], ["As", 0.121, 0.377, 0.0471], ["As", 0.3919, 0.1183, 0.0428], ["As", 0.1073, 0.8674, 0.0458], ["As", 0.3942, 0.6343, 0.0483], ["As", 0.6015, 0.3813, 0.0451], ["As", 0.8929, 0.1187, 0.0473], ["As", 0.6208, 0.8821, 0.0492], ["As", 0.895, 0.629, 0.0417], ["Al", 0.9824, 0.2734, 0.0045], ["In", 0.2471, 0.9856, 0.998], ["Al", 0.9829, 0.7865, 0.9828], ["In", 0.2662, 0.4987, 0.0058], ["Al", 0.5222, 0.2352, 0.994], ["In", 0.7438, 0.0118, 0.9969], ["Al", 0.4864, 0.7814, 0.0033], ["In", 0.7498, 0.4979, 0.9979], ["O", 0.4185, 0.2547, 0.9545], ["O", 0.3024, 0.5003, 0.9434], ["O", 0.7612, 0.5378, 0.8614], ["Hf", 0.1582, 0.9615, 0.7901], ["Hf", 0.2512, 0.2964, 0.8229], ["O", 0.1162, 0.3369, 0.5453], ["Ca", 0.607, 0.6749, 0.8511], ["Ca", 0.0627, 0.5124, 0.6657], ["O", 0.1897, 0.2716, 0.8836], ["Ca", 0.9616, 0.8975, 0.7268], ["O", 0.8046, 0.9769, 0.5941], ["Hf", 0.4382, 0.2738, 0.5439], ["O", 0.1244, 0.3861, 0.7934], ["O", 0.8023, 0.2584, 0.771], ["Ca", 0.8741, 0.5573, 0.5693], ["Hf", 0.5241, 0.533, 0.5665], ["O", 0.7785, 0.2375, 0.5267], ["O", 0.9876, 0.5513, 0.7814], ["Hf", 0.5177, 0.7348, 0.6436], ["O", 0.7654, 0.7937, 0.8789], ["O", 0.0116, 0.1277, 0.5163], ["O", 0.381, 0.8673, 0.9797], ["O", 0.9698, 0.7015, 0.8588], ["Hf", 0.4974, 0.9377, 0.8102], ["O", 0.8148, 0.4688, 0.746], ["O", 0.8135, 0.7225, 0.5346], ["O", 0.6808, 0.7005, 0.6272], ["O", 0.9985, 0.1419, 0.8698], ["Hf", 0.2793, 0.2717, 0.6437], ["Hf", 0.3057, 0.1521, 0.7394], ["Hf", 0.9017, 0.5755, 0.8975], ["O", 0.6541, 0.1736, 0.9792], ["O", 0.8622, 0.5594, 0.6438], ["O", 0.5538, 0.7495, 0.9535], ["Hf", 0.5763, 0.7187, 0.7461], ["Hf", 0.0167, 0.316, 0.8869], ["O", 0.5402, 0.158, 0.509], ["O", 0.8641, 0.9272, 0.4959], ["O", 0.0443, 0.485, 0.8734], ["O", 0.4228, 0.3416, 0.6722], ["O", 0.5859, 0.8288, 0.6896], ["O", 0.2196, 0.1308, 0.7966], ["Hf", 0.1206, 0.7768, 0.5951], ["O", 0.4184, 0.0329, 0.91], ["Hf", 0.7018, 0.528, 0.6571], ["Hf", 0.6747, 0.3726, 0.7536], ["O", 0.169, 0.127, 0.6419], ["O", 0.1908, 0.087, 0.9424], ["O", 0.8816, 0.3527, 0.5843], ["O", 0.6709, 0.376, 0.6832], ["O", 0.9423, 0.7018, 0.7057], ["O", 0.1401, 0.8348, 0.8324], ["O", 0.2499, 0.5691, 0.6971], ["Hf", 0.5777, 0.2367, 0.6665], ["O", 0.687, 0.4832, 0.5933], ["O", 0.3853, 0.0981, 0.6798], ["O", 0.7346, 0.2079, 0.632], ["O", 0.5785, 0.3761, 0.5384], ["Hf", 0.7856, 0.2565, 0.9471], ["Hf", 0.7221, 0.7846, 0.94], ["O", 0.8002, 0.0165, 0.841], ["Ca", 0.1776, 0.1085, 0.5599], ["Hf", 0.1035, 0.7889, 0.8974], ["Hf", 0.667, 0.406, 0.8786], ["O", 0.6922, 0.6649, 0.7867], ["O", 0.2366, 0.935, 0.5946], ["O", 0.3169, 0.1545, 0.51], ["Hf", 0.0141, 0.0521, 0.9259], ["O", 0.6705, 0.3884, 0.9429], ["Hf", 0.5078, 0.9712, 0.7079], ["O", 0.9955, 0.9235, 0.8825], ["O", 0.5767, 0.0833, 0.833], ["O", 0.7041, 0.2221, 0.887], ["O", 0.1391, 0.5615, 0.5038], ["O", 0.8733, 0.3914, 0.9111], ["Hf", 0.2628, 0.973, 0.659], ["Hf", 0.4152, 0.5044, 0.6968], ["O", 0.2486, 0.7443, 0.5486], ["O", 0.2064, 0.6451, 0.8693], ["O", 0.7212, 0.6509, 0.7056], ["O", 0.3275, 0.9224, 0.8116], ["O", 0.5145, 0.5528, 0.6451], ["O", 0.1839, 0.8048, 0.6587], ["Hf", 0.9506, 0.2933, 0.5321], ["O", 0.3489, 0.8904, 0.7105], ["Hf", 0.2551, 0.7361, 0.7182], ["Hf", 0.8498, 0.6408, 0.7566], ["O", 0.7797, 0.6199, 0.944], ["O", 0.4183, 0.9389, 0.5195], ["Hf", 0.8903, 0.8558, 0.8388], ["O", 0.2405, 0.6586, 0.7823], ["Hf", 0.3283, 0.1726, 0.9132], ["O", 0.6235, 0.0681, 0.6772], ["O", 0.9266, 0.4444, 0.5054], ["O", 0.0489, 0.8769, 0.5513], ["Hf", 0.1306, 0.5477, 0.8196], ["Hf", 0.8823, 0.8664, 0.5562], ["Hf", 0.3611, 0.5407, 0.8888], ["O", 0.9881, 0.9905, 0.7958], ["O", 0.6573, 0.9515, 0.9379], ["O", 0.4266, 0.8859, 0.6303], ["O", 0.5734, 0.2423, 0.7378], ["O", 0.934, 0.0886, 0.6772], ["O", 0.3672, 0.2876, 0.7734], ["O", 0.0675, 0.8937, 0.9539], ["O", 0.5247, 0.4945, 0.8796], ["O", 0.1719, 0.0454, 0.7201], ["O", 0.3974, 0.2305, 0.8542], ["Hf", 0.788, 0.0473, 0.65], ["Hf", 0.9539, 0.3705, 0.7657], ["O", 0.3269, 0.2146, 0.5878], ["O", 0.8376, 0.082, 0.9338], ["Hf", 0.1949, 0.4756, 0.5646], ["O", 0.1412, 0.8397, 0.746], ["O", 0.8534, 0.3448, 0.9977], ["O", 0.8762, 0.7976, 0.7803], ["O", 0.4201, 0.7004, 0.8787], ["O", 0.5923, 0.8972, 0.7605], ["O", 0.003, 0.3517, 0.7031], ["Hf", 0.6815, 0.0498, 0.8852], ["O", 0.9457, 0.7701, 0.6107], ["O", 0.1885, 0.4024, 0.6251], ["O", 0.6128, 0.3491, 0.8151], ["O", 0.8438, 0.8455, 0.9775], ["O", 0.8119, 0.8963, 0.6811], ["Hf", 0.4309, 0.8644, 0.9163], ["O", 0.5396, 0.5094, 0.7397], ["O", 0.2175, 0.2666, 0.7058], ["O", 0.4714, 0.7059, 0.5807], ["O", 0.4654, 0.7489, 0.7966], ["O", 0.9354, 0.3109, 0.83], ["O", 0.2692, 0.8438, 0.8989], ["O", 0.1021, 0.6005, 0.5941], ["O", 0.4317, 0.6841, 0.7028], ["O", 0.2889, 0.4615, 0.8388], ["O", 0.0075, 0.1925, 0.7611], ["Hf", 0.8328, 0.7416, 0.6584], ["Hf", 0.9068, 0.1444, 0.8119], ["Hf", 0.3032, 0.7571, 0.8313], ["O", 0.5539, 0.8819, 0.8668], ["Hf", 0.0573, 0.1872, 0.6996], ["O", 0.5284, 0.5785, 0.5077], ["O", 0.4513, 0.0686, 0.7635], ["O", 0.5428, 0.2585, 0.603], ["O", 0.3849, 0.3726, 0.4893], ["Hf", 0.5087, 0.2176, 0.8025], ["O", 0.9983, 0.2308, 0.9495], ["Hf", 0.7078, 0.3086, 0.579], ["O", 0.3691, 0.4576, 0.5685], ["O", 0.0118, 0.6829, 0.9407], ["Hf", 0.3751, 0.8485, 0.5678]]}, "definitions": "The barrier for holes is the channel's valence edge less the insulator's, and that for electrons is the insulator's conduction edge less the channel's. By our own rule, the glass's valence edge passes over one filled level for every 20 anions, which in oxides usually puts it 0.2 to 0.7 eV under the highest, and with nitrogen can put it further. Its conduction edge passes over up to as many empty levels that are spread over fewer than ten atoms.", "run_times": ["r²SCAN and HSE06 on the channel's crystal in our DFT code (8 atoms): 322 s on 16 vCPUs (Intel Xeon).", "melt, quench and vibrations of the glass with PET-MAD, 6 runs (99 atoms): 1,165 to 2,119 s each on 4 vCPUs (AMD EPYC, Intel Xeon).", "r²SCAN relaxation of the glass in our DFT code, 6 runs (99 atoms): 106 to 568 s each on 16 vCPUs (AMD EPYC, Intel Xeon).", "levels of the glass in our DFT code, once with HSE06 and twice with dielectric-dependent PBE0, 6 runs (99 atoms): 459 to 1,024 s each on 16 vCPUs (AMD EPYC, Intel Xeon).", "melt and quench of the insulator on the channel with PET-MAD, 10 runs (239 atoms): 712 to 2,001 s each on 16 vCPUs (AMD EPYC, Intel Xeon).", "r²SCAN relaxation of the stack in our DFT code, 10 runs (239 atoms): 328 to 1,523 s each on 16 vCPUs (AMD EPYC, Intel Xeon)."]}